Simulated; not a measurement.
{"formula": "BaZn2Si2O7", "space_group": "Cmcm", "property": "point defect", "of": {"defect": "Ni on Zn's site"}, "method": {"name": "HSE06 supercell at one k-point, with the atoms held where r²SCAN left them after a search in PBEsol, and corrected for its size", "program": "VASP 6.6.1, with our DFT code for the band gap and the permittivities, and pydefect 0.10.1 for the correction", "known_error": "Twelve levels of V to Ni in five semiconductors, none an oxide or halide, lay 0.2 eV too near the valence band on average and up to 0.75."}, "notes": ["Charges from +2 to −2 were calculated, in a supercell of 72 atoms whose images lie 10.1 Å apart. There, at one mean-value k-point, away from Γ, VASP relaxed 24 defect structures with PBEsol, and then, with r²SCAN, the best at each charge that the defect held. A relaxation stops, often at its first step in the second functional, once it is predicted to gain under 4 meV more in the first or 8 meV in the second, and that gain is counted. One that runs out of steps may have up to 50 meV left. The size correction (after Kumagai and Oba) uses a static permittivity of 8.1 to 10.4 by axis.", "Where Ni has a partly filled d or f shell, its levels are less sure, since its structures and spins are r²SCAN's, and a hybrid too can misplace such a shell.", "An electron that might trap itself beside it wasn't sought. Only the nearest neighbours are listed, so longer bonds may be left out.", "The remaining notes are on the crystal's structure and ground state.", "The gap in r²SCAN is typically 20 to 30% too narrow, by our tests."], "caution": "Some of these results are doubtful; see the notes after them.", "structure": {"cell": {"a": 12.96, "b": 7.838, "c": 6.625}, "sites": [["Ba", "4c", 0, 0.2335, 0.25], ["Zn", "8e", 0.2747, 0, 0], ["Si", "8g", 0.1187, 0.7962, 0.25], ["O", "4c", 0, 0.881, 0.25], ["O", "8g", 0.1929, 0.9663, 0.25], ["O", "16h", 0.1317, 0.3104, 0.5445]], "relaxed_in": "r²SCAN", "starting_structure": "a calculated one from the Materials Project"}, "values": {"host_band_gap_eV": 5.27, "stable_charges": [1, 0, -1], "transition_levels": [{"charges": "+1/0", "above_valence_band_eV": 1.0, "below_conduction_band_eV": 4.27}, {"charges": "0/-1", "above_valence_band_eV": 4.81, "below_conduction_band_eV": 0.46}]}, "ground_state": {"method": "r²SCAN", "program": "our DFT code", "energy_above_hull_meV_per_atom": 0, "magnetic_order": "none"}, "notes_on_the_results": {"notes": ["VASP then ran HSE06 on five of the defect's structures and on the perfect cell, with the atoms held. Those are the states that were stable in r²SCAN or might become so, and the hybrid hasn't tested any other charge. The valence-band top is the perfect cell's highest level, moved by r²SCAN's step from its k-point to the true top, and the gap of 5.3 eV is HSE06's by our DFT code.", "As the Fermi level rises through the gap, the defect's charge goes from +1 to 0, then −1. (+1/0) lies 1.00 eV above the valence-band top and 4.27 eV below the conduction-band bottom. (0/−1) lies 4.81 eV above the valence-band top and 0.46 eV below the conduction-band bottom.", "Counting from the valence-band top, the study from r²SCAN's energies, in the same gap, has (+1/0) at 1.50 eV; (0/−1) at 4.63 eV.", "At a charge of 0, with two unpaired electrons and 91% of the atoms' spin on one Ni, it has 4 O at 1.95 to 1.99 Å, where Zn had 4 O at 1.94 to 1.98 Å. At a charge of −1, with one unpaired electron and 93% of the atoms' spin on one Ni, it has 3 O at 1.90 to 1.99 Å, where Zn had 4 O at 1.94 to 1.98 Å (of which 1 O is now 2.73 Å away), and lies 0.6 Å off the site. At a charge of +1, with three unpaired electrons and 74% of the atoms' spin on one Ni, it has 4 O at 1.85 to 1.89 Å, where Zn had 4 O at 1.94 to 1.98 Å.", "HSE06 often makes so wide a gap too narrow, by a few tenths of an eV or, in the widest, by over 2 eV, so levels may lie further from one edge or both than is given, and one just inside the true gap may be missed.", "The remaining notes are on the crystal's structure and ground state.", "The crystal's relaxation began in space group Cmc2_1 with 24 atoms in the primitive cell, and ended within 0.03 Å of the higher symmetry of space group Cmcm."]}, "run_times": {"this_property": ["Our DFT code, r²SCAN single point (24 atoms, 36 k-points): 12 s on 4 vCPUs (AMD EPYC).", "Our DFT code, HSE06 single point with band energies (24 atoms, 3×3×3 k-mesh, bands at 1 k-point): 62 s on 16 vCPUs (AMD EPYC).", "Our DFT code, r²SCAN single point with band energies (24 atoms, 64 k-points, bands at 4 k-points): 19 s on 4 vCPUs (AMD EPYC).", "Our DFT code, r²SCAN DFPT Γ-point phonons, permittivity and Born charges with their ground state (24 atoms, 36 k-points, further k-points of its own for the field's response): 44 s on 16 vCPUs (AMD EPYC).", "pydefect, finite-size charge corrections, 29 runs: 2 to 3 s each on 4 vCPUs, summing to 83 s.", "Its runs, timed or not, include those on the perfect crystal, and the semilocal search for the defect's structures."]}}